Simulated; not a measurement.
{"fragment": "Ru(cyclo[CCHCHCHCHCH])", "formula": "RuC6H5", "face": "CsCl-type RuSi(110)", "about": "Part of a network of reactions for the thermal atomic layer deposition of RuSi on itself. The slab was cut from the crystal at rev-vdW-DF2's lattice (a = 2.931 Å), and is 6.3 Å thick, with its lowest 50% of atoms held and Ru and Si outermost. In rev-vdW-DF2 it had the lowest surface energy of 8 endings of 5 low-index faces that aren't polar, each in its smallest cell, at chemical potentials midway between those of the film's equilibria with its two neighbouring solids. In rev-vdW-DF2's tests of this slab with Cl, CO and an adatom, a finer k-mesh than the energies' moved an energy of adsorption by up to 0.03 eV (1.5%), a wider cell (where the site was the same) by 0.02 eV (1.1%), and more held layers by 0.04 eV (2.2%), where the percentages are of those energies' mean size. The film is taken to be this form of the crystal, though it may grow in another, or be amorphous.", "method": "Plane-wave PAW DFT. rev-vdW-DF2 made the structures and vibrations, from starts that learned potentials proposed, and r²SCAN+rVV10, optB88-vdW and RPBE are single points on those structures. optB88-vdW is close kin to rev-vdW-DF2, so their agreement shows little, and RPBE has no dispersion, so it binds large fragments too weakly. A star marks what is adsorbed. Each fragment is alone in its cell on a clean face, where a film that grows is crowded and rough. Energies are electronic, with no zero-point energy unless they say so. The slab is Ru32Si32, with its lowest 32 atoms held, in a cell of 0.97 nm² by 27.5 Å, with a dipole correction. Its k-mesh is 2×2 shifted for structures and 3×3 for energies, which are extrapolated from a Gaussian smearing of 0.2 eV. Each energy had a search for lower electronic states. rev-vdW-DF2's also tested for a magnet, and the other methods have spin only where it found one. Free molecules and solids were relaxed in rev-vdW-DF2 too, in cells and meshes of their own, and each method has one cutoff for them and the slab. Atoms count as bonded within 1.22 times the sum of their covalent radii plus 0.1 Å, and hollows of different stacking aren't told apart. Wavenumbers are with the slab held still, so by the reduced mass the stretch of a bond to one of its atoms is too low, by up to about half where that atom is much the lighter.", "search": "The learned potential PET-MAD relaxed 112 starts, which were made by docking it at random sites. It then tried 96 changes to the lowest. Another learned potential relaxed 144 more starts. DFT relaxed 5 of the proposed structures.", "known_errors": ["Against 9 binding energies of H, O and small molecules on Ru, Rh and Ir, derived from measurements, the mean absolute error was 0.33 eV (29% of the mean size) in rev-vdW-DF2, 0.49 (43%) in r²SCAN+rVV10, 0.33 (29%) in optB88-vdW and 0.29 (25%) in RPBE. In rev-vdW-DF2, all of them were too strong. RPBE's error is mostly that of NH₃ and two alkanes, which it binds too weakly or not at all. In rev-vdW-DF2, 7 differences between them of over 0.2 eV (0.61 on average) were 25% off, and 100% had the right sign. So rev-vdW-DF2 missed our pass mark (0.2 eV and 25%, with differences under 50% off and 85% right in sign). Trends between faces are barely tested. No measured case had a halogen, a precursor or a large ligand, or was on Mo or a compound.", "In all 26 whole reactions that were checked against tabulated enthalpies (of metal halides, carbonyls and RuO₄), all four methods put the way from the gaseous precursor to the film too far uphill, by a mean 1.6 to 1.9 eV a molecule (47% to 57% of the mean size). Their spread doesn't show this error, and how it's shared among the steps is unknown.", "A random 75 early fragments were searched again, about three times as hard and from another seed. In rev-vdW-DF2 that found a state over 0.1 eV lower (3% of a mean formation energy) in 6 of them, by at most 0.8 eV. The larger ones among them had had about 50 to 65 starts on PET-MAD, where later ones have 112."], "first_starts_that_became_something_else_on_PET-MAD": {"Ru([C]1[CH][CH]2[CH][CH][CH]12)*": 1}, "formation_energy_eV": {"reaction": "Ru(solid) + 6 CH4(g) → Ru(cyclo[CCHCHCHCHCH])* + 9.5 H2(g)", "rev-vdW-DF2": 7.39, "r²SCAN+rVV10": 8.15, "optB88-vdW": 7.4, "RPBE": 9.02, "range": "1.63 eV, 20% of their mean size (0.76 eV without RPBE)", "signs": "agree"}, "in_rev-vdW-DF2": {"bonded": "Ru to 2 Ru and 2 Si; C to 1 Ru", "bonds_to_the_slab_Å": {"Ru1–Si(s)": [2.37, 2.37], "Ru1–Ru(s)": [2.77, 2.87], "C2–Ru(s)": [2.12]}, "own_bonds_Å": {"Ru1–C2": 2.07, "Ru1–C3": 2.22, "C2–C3": 1.45, "Ru1–C5": 2.33, "C3–C5": 1.42, "Ru1–C7": 2.34, "C5–C7": 1.42, "Ru1–C9": 2.33, "C7–C9": 1.42, "Ru1–C11": 2.22, "C2–C11": 1.45, "C9–C11": 1.42}, "bader_charge_e": -0.35, "bader_charges_e": {"Ru1": -0.01, "C2": -0.23, "C3": -0.07, "C5": -0.07, "C7": -0.08, "C9": -0.07, "C11": -0.07}, "work_function_eV": {"clean": 5.14, "with_it": 4.11}, "d_band_centre_of_the_bonded_atoms_when_clean_eV": -1.33, "largest_move_of_a_slab_atom_Å": 0.19, "wavenumbers_cm-1": "72 85 95 146 155 188 257 265 334 399 517 579 587 629 758 832 874 906 920 947 961 989 1014 1120 1128 1235 1301 1361 1374 1446 1448 3003 3005 3089 3094 3107", "poses_and_their_eV_above_it_on_the_structures_mesh": [["Ru to 2 Ru and 2 Si; C to 1 Ru", 0.0], ["Ru to 2 Ru and 2 Si; C to 1 Ru", 0.05], ["Ru to 2 Ru and 2 Si; C to 1 Ru (×2)", 0.09], ["Ru to 2 Ru and 2 Si", 0.41]], "structure_Å": "Ru1 0.00 0.00 1.74; C2 1.66 -1.18 2.12; C3 1.98 0.09 2.73; H4 2.85 0.66 2.38; C5 1.10 0.72 3.66; H6 1.31 1.74 3.99; C7 -0.09 0.06 4.07; H8 -0.78 0.56 4.75; C9 -0.31 -1.28 3.66; H10 -1.21 -1.81 3.99; C11 0.57 -1.90 2.73; H12 0.32 -2.91 2.37; Si(s) 0.85 1.36 -0.01; Si(s) -0.99 -1.26 -0.01; Ru(s) 1.76 -1.24 0.00; Ru(s) -1.75 1.24 -0.17"}, "run_times": ["a search for a fragment's poses with the learned potential PET-MAD (76 atoms): 482 s on 16 vCPUs (AMD EPYC).", "relaxations with a learned potential, and not DFT (76 atoms): 27 s on one shared H100.", "rev-vdW-DF2 relaxation of a slab, 6 runs (64 to 76 atoms): 22 to 355 s each on 16 vCPUs (AMD EPYC).", "rev-vdW-DF2 single point on a slab, with a search for lower electronic states, 3 runs (64 to 76 atoms): 30 to 373 s each on 16 vCPUs (AMD EPYC).", "r²SCAN+rVV10 single point on a slab, with a search for lower electronic states, 2 runs (64 to 76 atoms): 111 to 113 s each on 16 vCPUs (AMD EPYC).", "optB88-vdW single point on a slab, with a search for lower electronic states, 2 runs (64 to 76 atoms): 48 to 61 s each on 16 vCPUs (AMD EPYC).", "RPBE single point on a slab, with a search for lower electronic states, 2 runs (64 to 76 atoms): 27 to 50 s each on 16 vCPUs (AMD EPYC).", "rev-vdW-DF2 force constants of an adsorbate by finite differences in the DFT code, 2 runs (76 atoms): 671 to 674 s each on 16 vCPUs (AMD EPYC)."]}